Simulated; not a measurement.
{"stack_from_the_bottom_up": "Cu(111) | Ir(111), strained to match atom for atom", "subject": "The electrical resistance and the adhesion of a clean, sharp join of two conductors, as at the floor of a via in a chip's wiring.", "series": ["Sharp joins of Cu and Ir (what changes is their faces or their orientation, and with those the strains of the match)"], "method": {"structure": "Plane-wave PAW r²SCAN in our DFT code, at 0 K, with a smooth cutoff centred on 570 eV and no spin–orbit coupling. The slab has 40 atoms and 24 Å², with vacuum beyond it and a dipole correction. Its crystals share one plane lattice, at which each bulk was relaxed along the normal. Each lead's outer planes keep that bulk's spacing, and the upper ones move as one block. The rest was relaxed with 36 k-points in the plane and 0.2 eV of Gaussian smearing, without spin.", "search": "The learned potentials PET-MAD-XS and PET-MAD proposed forms, in 360 relaxations and short anneals. Those varied each crystal's translation and twin, and the number of each lead's atoms at its face (by whole formula units), which come from or go to its bulk. 2 of 2 independent searches ended within 0.01 J/m² of PET-MAD's lowest. r²SCAN relaxed 6 forms, and the lowest that kept both leads' crystals whole is given. The faces, their terminations and orientation, and the repeat were chosen, and not searched. The interfaces were kept sharp, so mixing and reaction weren't tried.", "resistance": "Landauer transmission at zero bias between two semi-infinite perfect crystals, from plane-wave PAW DFT in our DFT code, in r²SCAN, PBEsol, LAK (the meta-GGA of Lebeda, Aschebrock and Kümmel) and PBEsol+SOC (with spin–orbit coupling), all on one structure. The junction's potential comes from a slab of 80 atoms, with about 15 Å or more of each crystal, k-points that span 38 Å or more, a Gaussian smearing of 0.1 eV and no search for lower electronic states. Each crystal's potential comes from a bulk run of its own. The plane waves fade out smoothly around 570 eV in r²SCAN, 360 eV in PBEsol, 570 eV in LAK and 360 eV in PBEsol+SOC. The conductance per area, G, is averaged over the electrons' energies at 300 K, with the atoms at rest, and is summed over 202 inequivalent k-points in r²SCAN, on a fixed mesh of 20×20. With G₁ and G₂ the perfect crystals' ballistic conductances, the specific resistance is 1/G − (1/G₁ + 1/G₂)/2, a formula that takes the arriving electrons' directions to be randomised. 1 fΩ m² is 10⁻¹⁵ Ω m².", "adhesion": "The work of adhesion parts two materials. A bare lead is left with a perfect, pure face, for which any atoms come from or go to its bulk. Each half keeps the stack's plane lattice, and was shaken and relaxed by r²SCAN, with no search for reconstructions. The energies are single points with 74 k-points and 0.15 eV of smearing, extrapolated to none, each with a search for lower electronic states, which tries other magnetic orders in r²SCAN only. PBEsol and RPBE use r²SCAN's structures, scaled evenly to their own mean volume of the two leads."}, "checks_and_errors": {"resistance": "This method missed its lab check. On sharp joins of 27 pairs of elemental metals, the main method differed from the resistances measured in cold, mostly sputtered multilayers by a factor of 1.8 on average, with 16 too high, and several off by over threefold. A magnet counted by a quarter of the sum of its two spins' resistances. Without the 4 pairs that mix most in those samples the mean factor was 1.6. Where two pairs' measurements differ by over 75%, it ordered them rightly 83% of the time. Through a layer of h-BN it was many orders of magnitude under the one measurement, whose transferred sheet may not have been in clean contact. We found no usable measurement for a conducting liner, a residue or a compound's join. As a second code, SIESTA with TBtrans repeated 88 of our smaller junctions in PBEsol, on the same structures and by the same formula. Of those, 53 had a liner or residue, and 81 were drawn at random. It gave no result on 2 more. It hadn't finished 2 more. Our DFT code's whole resistance differed from SIESTA's by a median 1.9%, and by at most 17%.", "adhesion": "Works of adhesion missed our lab check, on 12 similar pairs, nearly all with Cu. Clean cells at 0 K differed from the measurements, most of which were made hot, by 99% of their size on average (10 too high).", "our_tests_of_these_stacks": "In 12 stacks, longer leads with refined k-points moved the resistance by under 4%, but by 9% through graphene. In eight, denser k-points moved the work by under 1%. Relaxing 4 Å more of each lead moved the work by up to 3%, and the resistance by up to 4% in six joins and by 5, 9 and 21% through three crystalline films. In 12 joins drawn at random, a search of twice the effort from another seed found a form over 0.01 J/m² lower once, by 0.02 J/m². Another orientation can change both values far more.", "limits": "A real join is often rough, mixed or contaminated. A small repeat has no widely spaced misfit dislocations, and fixes the crystals' orientation and strain."}, "layers_in_r²SCAN": {"lower Cu": {"crystal": "fcc", "surface_cells": 4, "principal_strains_in_the_plane_percent": [3.8, 3.8], "strain_along_the_normal_percent": -2.7}, "upper Ir": {"crystal": "fcc", "surface_cells": 4, "principal_strains_in_the_plane_percent": [-3.5, -3.5], "strain_along_the_normal_percent": 1.9, "least_angle_between_its_closest_rows_and_those_of_the_crystal_below_deg": 0}, "atoms_added_to_the_lower_and_the_upper_lead's_perfect_face": [0, 0]}, "resistance": {"by_method": {"r²SCAN": {"specific_resistance_fOhm_m2": 0.431, "conductance_per_fOhm_m2": 0.8831, "perfect_crystal's_ballistic_conductance_per_fOhm_m2": {"lower Cu": 1.1, "upper Ir": 2.02}, "percent_of_channels_reflected": {"lower Cu": 20.0, "upper Ir": 56.2}, "percent_that_must_reflect_for_want_of_a_channel_at_the_same_wavevector_of_this_cell": {"lower Cu": 0.0, "upper Ir": 45.0}, "change_in_the_resistance_on_every_other_k_point_percent": -2.1}, "PBEsol": {"specific_resistance_fOhm_m2": 0.437, "conductance_per_fOhm_m2": 0.8798, "perfect_crystal's_ballistic_conductance_per_fOhm_m2": {"lower Cu": 1.1, "upper Ir": 2.03}, "percent_of_channels_reflected": {"lower Cu": 20.2, "upper Ir": 56.7}, "percent_that_must_reflect_for_want_of_a_channel_at_the_same_wavevector_of_this_cell": {"lower Cu": 0.0, "upper Ir": 46.0}, "change_in_the_resistance_on_every_other_k_point_percent": -1.6}, "LAK": {"specific_resistance_fOhm_m2": 0.442, "conductance_per_fOhm_m2": 0.872, "perfect_crystal's_ballistic_conductance_per_fOhm_m2": {"lower Cu": 1.1, "upper Ir": 1.98}, "percent_of_channels_reflected": {"lower Cu": 21.0, "upper Ir": 56.1}, "percent_that_must_reflect_for_want_of_a_channel_at_the_same_wavevector_of_this_cell": {"lower Cu": 0.0, "upper Ir": 44.0}, "change_in_the_resistance_on_every_other_k_point_percent": -2.8}, "PBEsol+SOC": {"specific_resistance_fOhm_m2": 0.469, "conductance_per_fOhm_m2": 0.8462, "perfect_crystal's_ballistic_conductance_per_fOhm_m2": {"lower Cu": 1.1, "upper Ir": 1.93}, "percent_of_channels_reflected": {"lower Cu": 23.2, "upper Ir": 56.2}, "percent_that_must_reflect_for_want_of_a_channel_at_the_same_wavevector_of_this_cell": {"lower Cu": 0.0, "upper Ir": 43.0}, "change_in_the_resistance_on_every_other_k_point_percent": 0.0}}, "range_across_methods_as_percent_of_their_mean": 8.5, "what_it_adds_to_a_via_of_10_by_10_nm_in_r²SCAN_ohm": 4.31, "specific_resistance_if_the_join_scattered_every_electron_at_random_from_r²SCAN's_leads_fOhm_m2": 0.701}, "adhesion": {"lower Cu | upper Ir": {"work_of_adhesion_J_m2": {"r²SCAN": 3.8, "PBEsol": 4.0, "RPBE": 2.94}, "work_functions_of_the_parted_faces_in_r²SCAN_eV": {"lower half": 4.67, "upper half": 5.6}}}, "other_low_forms": [{"r²SCAN_energy_over_the_given_form_J_m2": 0.025, "r²SCAN_specific_resistance_fOhm_m2": 0.459}], "bonds_and_charges_in_r²SCAN": {"lower Cu | upper Ir": {"spacing_of_the_two_first_layers_A": 2.17, "their_ranges_of_heights_A": [0.0, 0.0], "pairs_of_the_two_materials": {"Cu-Ir": {"shortest_A": 2.64, "within_3.28_A": {"per_nm2": 50.3, "mean_A": 2.64}}}, "atoms_at_the_interface": {"lower Cu": {"Cu": {"atoms": 4, "mean_bader_charge_e": 0.13}}, "upper Ir": {"Ir": {"atoms": 4, "mean_bader_charge_e": -0.15}}}}, "the leads' deeper relaxed planes": {"lower Cu": {"Cu": {"atoms": 8, "mean_bader_charge_e": 0.0}}, "upper Ir": {"Ir": {"atoms": 8, "mean_bader_charge_e": 0.01}}}, "net_bader_charge_e_per_nm2": {"lower Cu": 2.2, "upper Ir": -2.2}}, "structure": {"about": "The relaxed slab. Its first 8 atoms and its next 8 are perfect crystal, which the lower and the upper lead continue.", "cell_A": [[5.2474, 0.0, 0.0], [-2.6237, 4.5443, 0.0], [0.0, 0.0, 33.0]], "atoms_A": [["Cu", 0.0, 3.03, 8.508], ["Cu", 1.312, 0.757, 8.508], ["Cu", 2.624, 3.03, 8.508], ["Cu", 3.936, 0.757, 8.508], ["Cu", -1.312, 3.787, 6.5], ["Cu", 0.0, 1.515, 6.5], ["Cu", 1.312, 3.787, 6.5], ["Cu", 2.624, 1.515, 6.5], ["Ir", 1.311, 2.27, 23.454], ["Ir", -1.312, 2.27, 23.454], ["Ir", 0.0, -0.003, 23.454], ["Ir", 2.623, -0.003, 23.454], ["Ir", 0.0, 1.512, 25.716], ["Ir", 2.623, 1.512, 25.716], ["Ir", 1.311, 3.784, 25.716], ["Ir", -1.312, 3.784, 25.716], ["Cu", 3.935, 0.756, 14.529], ["Cu", 2.624, 3.028, 14.529], ["Cu", 1.312, 0.756, 14.529], ["Cu", 0.0, 3.028, 14.529], ["Cu", 2.624, 1.51, 12.525], ["Cu", 1.312, 3.782, 12.525], ["Cu", 0.0, 1.509, 12.525], ["Cu", -1.312, 3.782, 12.525], ["Cu", 1.312, 2.268, 10.513], ["Cu", 2.624, -0.004, 10.513], ["Cu", -1.312, 2.268, 10.513], ["Cu", 0.0, -0.004, 10.513], ["Ir", 2.624, -0.001, 16.695], ["Ir", 0.0, -0.001, 16.695], ["Ir", -1.312, 2.272, 16.695], ["Ir", 1.312, 2.272, 16.695], ["Ir", -1.312, 3.788, 18.944], ["Ir", 1.312, 3.788, 18.944], ["Ir", 2.623, 1.516, 18.944], ["Ir", 0.0, 1.516, 18.944], ["Ir", 2.623, 3.028, 21.208], ["Ir", 0.0, 3.028, 21.208], ["Ir", 1.312, 0.756, 21.208], ["Ir", 3.935, 0.756, 21.208]]}, "run_times": ["r²SCAN relaxation of a bulk crystal, in our DFT code, 2 runs (1 atoms): 6 s each on 8 vCPUs (AMD EPYC).", "r²SCAN relaxation of the bulk crystals on their common plane lattice, in our DFT code (1 atoms): 23 s on 8 vCPUs (AMD EPYC).", "search for the stack's forms with the learned potentials PET-MAD-XS and PET-MAD, 2 runs (40 atoms): 129 to 151 s each on 16 vCPUs (AMD EPYC, Intel Xeon).", "r²SCAN relaxation of the stack, in our DFT code, 6 runs (40 atoms): 321 to 446 s each on 8 vCPUs (AMD EPYC).", "r²SCAN single point, in our DFT code, 2 runs (40 atoms): 37 to 44 s each on one H200.", "r²SCAN relaxation of one of the parted halves, in our DFT code, 2 runs (20 atoms): 48 to 62 s each on 8 vCPUs (AMD EPYC).", "r²SCAN single point, in our DFT code, 2 runs (20 atoms): 243 to 485 s each on 8 vCPUs (AMD EPYC).", "PBEsol relaxation of a bulk crystal, in our DFT code, 2 runs (1 atoms): 5 s each on 8 vCPUs (AMD EPYC).", "PBEsol single point, in our DFT code, 2 runs (20 atoms): 127 to 141 s each on 8 vCPUs (AMD EPYC).", "RPBE relaxation of a bulk crystal, in our DFT code, 2 runs (1 atoms): 5 s each on 8 vCPUs (AMD EPYC).", "RPBE single point, in our DFT code, 2 runs (20 atoms): 179 to 202 s each on 8 vCPUs (AMD EPYC).", "PBEsol single point, in our DFT code (40 atoms): 17 s on one H200.", "RPBE single point, in our DFT code (40 atoms): 19 s on one H200.", "r²SCAN transmission in our DFT code, 2 runs (80 atoms): 36 to 44 s each on one H200.", "PBEsol transmission in our DFT code (80 atoms): 33 s on one H200.", "LAK transmission in our DFT code (80 atoms): 39 s on one H200.", "PBEsol+SOC transmission in our DFT code (80 atoms): 117 s on one H200."]}